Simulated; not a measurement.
{"fragment": "H", "formula": "H", "covered_by": "Ti*, 26 in the cell, or 19.0 a nm²", "face": "γ-TiAl(110)", "about": "Part of a network of reactions for the thermal atomic layer deposition of TiAl on itself. The slab was cut from the crystal at rev-vdW-DF2's lattice (a = 2.808, c = 4.064 Å), and is 8.4 Å thick, with its lowest 57% of atoms held and Al outermost. Its indices are those of the usual four-atom cell, whose a is √2 times that one. In rev-vdW-DF2 it had the lowest surface energy, by only 1 to 3%, of 8 endings of 5 low-index faces that aren't polar, each in its smallest cell, at chemical potentials midway between those of the film's equilibria with its two neighbouring solids. In rev-vdW-DF2's tests of this slab with Cl, CO and an adatom, a finer k-mesh than the energies' moved an energy of adsorption by up to 0.02 eV (1.3%), a wider cell (where the site was the same) by 0.02 eV (1.4%), and more held layers by 0.09 eV (6.0%), where the percentages are of those energies' mean size. The film is taken to be this form of the crystal, though it may grow in another, or be amorphous. The clean slab has no moment in rev-vdW-DF2, but r²SCAN+rVV10 has a magnetic state that is 5 meV an atom lower, which isn't used.", "method": "Plane-wave PAW DFT in our DFT code. rev-vdW-DF2 made the structures and vibrations, from starts that learned potentials proposed, and r²SCAN+rVV10, optB88-vdW and RPBE are single points on those structures. optB88-vdW is close kin to rev-vdW-DF2, so their agreement shows little. RPBE has no dispersion, so it binds large fragments too weakly, to the slab and to each other. A star marks what is adsorbed. Energies are electronic, with no zero-point energy unless they say so. PET-MAD ran with D3 dispersion. The slab is Al48Ti36, with its lowest 48 atoms held, in a cell of 1.37 nm² by 25 Å, with a dipole correction. Its k-mesh is 2×2 shifted for structures and 3×3 for energies, which are extrapolated from a Gaussian smearing of 0.2 eV. Each energy had a search for lower electronic states. rev-vdW-DF2's also tested for a magnet, and the other methods have spin only where it found one. In a bond or a structure the slab's atoms are marked (s) and the layer's (l), and z is from the slab's highest atom under the layer alone. Atoms count as bonded within 1.22 times the sum of their covalent radii plus 0.1 Å, and hollows of different stacking aren't told apart. Wavenumbers are with the slab held still, so by the reduced mass the stretch of a bond to one of its atoms is too low, by up to about half where that atom is much the lighter. The layer is held still too, so the stretch of a heavy atom's bond to one of its light atoms can be several times too low. The layer serves as the surface. Its atoms stay near their places in the lowest arrangement found in which all touch the slab, and none of the slab's moves by over about 1.8 Å. Each energy is taken against that layer alone. Whatever the equation names is added to the whole layer. Whether such a layer would form, or last at a process's temperature, isn't tested here.", "the_layer_alone_in_rev-vdW-DF2": {"copies_by_their_bonds": {"Ti to 4 Al and 1 Ti": 12, "Ti to 1 Al": 10, "Ti to 2 Al": 4}, "contacts_of_bonding_length_between_copies": {"Ti–Ti": 82}}, "known_errors": ["Against 9 binding energies of H, O and small molecules on Ru, Rh and Ir, derived from measurements, the mean absolute error was 0.33 eV (29% of the mean size) in rev-vdW-DF2, 0.49 (43%) in r²SCAN+rVV10, 0.33 (29%) in optB88-vdW and 0.29 (25%) in RPBE. In rev-vdW-DF2, all of them were too strong. RPBE's error is mostly that of NH₃ and two alkanes, which it binds too weakly or not at all. In rev-vdW-DF2, 7 differences between them of over 0.2 eV (0.61 on average) were 25% off, and 100% had the right sign. So rev-vdW-DF2 missed our pass mark (0.2 eV and 25%, with differences under 50% off and 85% right in sign). Trends between faces are barely tested. No measured case had a halogen, a precursor or a large ligand, or was on Mo or a compound.", "That check is of clean faces. Among spectators only two values were checked, water's binding among O on Ru and CO's barrier to burning among O on Rh (with 0.44 of a layer, against the measured 0.5), and the mean absolute error was 0.18 eV (20% of the mean size) in rev-vdW-DF2, 0.33 (37%) in r²SCAN+rVV10, 0.18 (21%) in optB88-vdW and 0.27 (30%) in RPBE. These are too few for a pass.", "A lower arrangement may exist. A fragment that is no step's reactant has seldom had such a start.", "Of 161 random states and tops on covered faces, a search twice as long from another seed found one lower by over 0.1 eV for 29 (18%), by 1.12 eV at most, and only a higher one for 25. It found one for 1 of the 2 that had none.", "In 14 random cases with no spin in the narrower cells, VASP's r²SCAN+rVV10 gave the saddles' heights over their two ends within 0.008 eV of this program's on average (1.0% of their mean size), and 0.04 eV at worst."], "search": "The learned potential PET-MAD relaxed 32 starts. Another learned potential relaxed the lowest again, with more starts. DFT relaxed 4 of the proposed structures.", "reaction": "0.5 H2(g) → H*", "its_energy_eV": {"covered": {"r²SCAN+rVV10": -2.56, "RPBE": -2.26, "signs": "agree"}, "clean": {"rev-vdW-DF2": -0.57, "r²SCAN+rVV10": -0.64, "optB88-vdW": -0.55, "RPBE": -0.4}}, "rise_from_the_clean_face_eV": {"r²SCAN+rVV10": -1.92, "optB88-vdW": -1.73, "RPBE": -1.86, "signs": "agree"}, "in_rev-vdW-DF2": {"bonded": "H to 3 Ti", "bonded_on_the_clean_face": "H to 1 Al and 2 Ti", "bonds_to_the_slab_Å": {"H1–Ti(l)": [1.97, 2.01, 2.04]}, "bader_charge_e": "not given, as its basins were doubtful", "work_function_eV": {"the_layer_alone": 3.67, "with_it": 3.67}, "wavenumbers_cm-1": "802 892 1038", "structure_Å": "H1 0.00 0.00 3.53; Ti(l) -0.22 1.46 2.12; Ti(l) 1.73 -0.86 2.96; Ti(l) -0.67 -1.20 2.12"}, "doubts": ["Some of these results are doubtful; see the notes after them."], "notes_on_the_results": {"doubts": ["H* moves distant atoms of the slab or the layer by up to 1.02 Å, so its energy may include a change of the face itself."]}, "run_times": ["a search for a fragment's layers with the learned potential PET-MAD (112 atoms): 2,841 s on 16 vCPUs (AMD EPYC).", "anneals by molecular dynamics, and relaxations with a learned potential, and not DFT (110 atoms): 113 s on one shared H100.", "relaxations with a learned potential, and not DFT, 2 runs (110 to 111 atoms): 1 to 5 s each on one shared H100.", "rev-vdW-DF2 relaxation of a slab in our DFT code, 6 runs (110 to 111 atoms): 247 to 641 s each on 16 vCPUs (AMD EPYC, Intel Xeon).", "rev-vdW-DF2 single point on a slab in our DFT code, with a search for lower electronic states, 3 runs (110 to 111 atoms): 43 to 1,674 s each on 16 vCPUs (AMD EPYC, Intel Xeon).", "a search for a fragment's poses with the learned potential PET-MAD (111 atoms): 168 s on 16 vCPUs (Intel Xeon).", "r²SCAN+rVV10 single point on a slab in our DFT code, with a search for lower electronic states, 2 runs (110 to 111 atoms): 207 to 432 s each on 16 vCPUs (AMD EPYC, Intel Xeon).", "optB88-vdW single point on a slab in our DFT code, with a search for lower electronic states, 2 runs (110 to 111 atoms): 74 to 110 s each on 16 vCPUs (AMD EPYC).", "RPBE single point on a slab in our DFT code, with a search for lower electronic states, 2 runs (110 to 111 atoms): 62 to 72 s each on 16 vCPUs (AMD EPYC).", "rev-vdW-DF2 force constants of an adsorbate by finite differences in our DFT code (111 atoms): 341 s on 16 vCPUs (Intel Xeon)."]}